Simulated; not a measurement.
{"formula": "Mn11Ta4O21", "space_group": "P-3c1", "property": "band gap and magnetic moments under pressure", "method": {"name": "r²SCAN+U (U = 1.7 eV on Mn), from cells of slightly less and more volume with the shape and atoms relaxed, at 0 K", "program": "dft", "known_error": "In our tests of r²SCAN on nine mostly stiff crystals without moments, the gap's dE/d ln V was on average 1.0 eV from the measured one and its dE/dP 7 meV per GPa, though a soft crystal's error per GPa can be many times that, and those tests say nothing of a magnet's slopes."}, "notes": ["The slopes leave out spin–orbit coupling, which can change them.", "The remaining notes are on the crystal's structure and ground state.", "In our tests on oxides of divalent Mn or Ni, the gap in r²SCAN with a U was mostly too narrow, by up to 1.8 eV.", "r²SCAN+U can choose the wrong magnetic order, or give one to a crystal that really has none."], "caution": "Some of these results are doubtful; see the notes after them.", "values": {"gap_slope_with_pressure_meV_per_GPa": -27.5, "gap_slope_with_log_volume_eV": 4.23, "least_direct_gap_slope_with_log_volume_eV": null, "log_moment_slope_with_log_volume": 0.11, "hydrostatic_bulk_modulus_GPa": 154}, "structure": {"cell": {"a": 5.374, "c": 33.974}, "sites": [["Mn", "2b", 0, 0, 0], ["Mn", "4c", 0, 0, 0.088], ["Mn", "4d", "1/3", "2/3", 0.0201], ["Mn", "4d", "1/3", "2/3", 0.1348], ["Mn", "4d", "1/3", "2/3", 0.2264], ["Mn", "4d", "1/3", "2/3", 0.3427], ["Ta", "4c", 0, 0, 0.2051], ["Ta", "4d", "1/3", "2/3", 0.429], ["O", "6f", 0.2771, 0, 0.25], ["O", "12g", 0.0314, 0.3335, 0.6809], ["O", "12g", 0.0356, 0.3802, 0.3932], ["O", "12g", 0.0461, 0.351, 0.9634]], "relaxed_in": "r²SCAN+U (U = 1.7 eV on Mn)", "starting_structure": "a calculated one from the Materials Project"}, "ground_state": {"method": "r²SCAN+U", "program": "dft", "energy_above_hull_meV_per_atom": 12, "band_gap_eV": 2.84, "band_gap_with_spin_orbit_eV": 2.82, "magnetic_order": "antiferromagnetic"}, "notes_on_the_results": {"notes": ["With 2% less and more volume (steps of 0.02 in ln V), and the shape and atoms relaxed, in the same magnetic order, the pressure changes by +3.21 and −2.94 GPa, which is a bulk modulus of 154 GPa. Each 1% of volume changes a by 0.30% and c by 0.41%.", "The r²SCAN+U gap changes by −87 meV when squeezed and by +83 meV when stretched, so dE/d ln V is 4.23 eV and dE/dP is −27.5 meV per GPa.", "The least direct gap changes by −90 meV when squeezed and by +69 meV when stretched. Those make no single slope. The squeezed side alone gives a dE/d ln V of 4.52 eV and the stretched side 3.44, and neither counts as a result.", "The integral of the spin density's size, which is 1.47 μB per atom, changes by −0.23% when squeezed and by +0.22% when stretched, so d ln m/d ln V is 0.11."]}, "run_times": {"this_property": ["r²SCAN+U relaxation in a fixed cell, 5 runs (72 atoms, 98 k-points, spin-polarised): from 2.3 min (2 steps) to 5.6 min (7 steps) on 16 vCPUs (AMD EPYC), summing to 18 min.", "r²SCAN+U single point with band energies, 3 runs (72 atoms, 98 k-points, spin-polarised): from 79 s (bands at 17 k-points) to 1.8 min (bands at 15 k-points) on 16 vCPUs (AMD EPYC), summing to 4.5 min.", "Together these used 6.0 vCPU-hours."]}}